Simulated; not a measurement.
{"formula": "SrCO3", "space_group": "Pnma", "property": "point defect", "of": {"defect": "Sr vacancy"}, "method": {"name": "HSE06 supercell at one k-point, with the atoms held where r²SCAN left them after a search in PBEsol, and corrected for its size", "program": "VASP 6.6.1, with our DFT code for the band gap and the permittivities, and pydefect 0.10.1 for the correction", "known_error": "This sort of defect wasn't checked systematically, but donors' levels deeper than 0.1 eV were 0.3 eV from measured ones on average, and anion vacancies' 0.5 eV; it binds localised holes less deeply than our study in r²SCAN, by up to 2 eV in the widest gaps."}, "notes": ["Charges from +2 to −2 were calculated, in a supercell of 80 atoms whose images lie 10.3 Å apart. There, at one mean-value k-point, away from Γ, VASP relaxed 39 defect structures with PBEsol, and then, with r²SCAN, the best at each charge that the defect held. A relaxation stops, often at its first step in the second functional, once it is predicted to gain under 4 meV more in the first or 8 meV in the second, and that gain is counted. One that runs out of steps may have up to 50 meV left. The size correction (after Kumagai and Oba) uses a static permittivity of 6.3 to 7.9 by axis.", "Only the nearest neighbours are listed, so longer bonds may be left out.", "The remaining notes are on the crystal's structure and ground state.", "The gap in r²SCAN is typically 20 to 30% too narrow, by our tests."], "caution": "Some of these results are doubtful; see the notes after them.", "values": {"host_band_gap_eV": 6.44, "stable_charges": [0, -1, -2], "transition_levels": [{"charges": "0/-1", "above_valence_band_eV": 1.16, "below_conduction_band_eV": 5.28}, {"charges": "-1/-2", "above_valence_band_eV": 1.23, "below_conduction_band_eV": 5.21}]}, "structure": {"cell": {"a": 5.987, "b": 5.114, "c": 8.434}, "sites": [["Sr", "4c", 0.2434, 0.25, 0.0837], ["C", "4c", 0.087, 0.25, 0.7416], ["O", "4c", 0.0963, 0.25, 0.5894], ["O", "8d", 0.0876, 0.0321, 0.8183]], "relaxed_in": "r²SCAN", "starting_structure": "a measured one from the Crystallography Open Database"}, "ground_state": {"method": "r²SCAN", "program": "our DFT code", "energy_above_hull_meV_per_atom": 0, "magnetic_order": "none"}, "notes_on_the_results": {"notes": ["VASP then ran HSE06 on three of the defect's structures and on the perfect cell, with the atoms held. Those are the states that were stable in r²SCAN or might become so, and the hybrid hasn't tested any other charge. The valence-band top is the perfect cell's highest level, moved by r²SCAN's step from its k-point to the true top, and the gap of 6.4 eV is HSE06's by our DFT code.", "As the Fermi level rises through the gap, the defect's charge goes from 0 to −1, then −2. (0/−1) lies 1.16 eV above the valence-band top and 5.28 eV below the conduction-band bottom. (−1/−2) lies 1.23 eV above the valence-band top and 5.21 eV below the conduction-band bottom. No positive state was found to be stable in the gap.", "Counting from the valence-band top, the study from r²SCAN's energies, in the same gap, has (0/−1) not settled; (−1/−2) at 2.36 eV. That study's energy at a charge of −1 isn't plain r²SCAN's, whose self-interaction tends to spread a carrier. The trapped hole's energy is taken from its orbital, as calculated in the same structure without that carrier.", "At a charge of −2, its 9 nearest O (at first 2.57 to 2.73 Å away) move about 0.2 Å outwards, and its 3 nearest C (at first 3.05 Å away) move about 0.15 Å outwards. At a charge of −1, with one unpaired electron and 79% of the atoms' spin on two O, its 9 nearest O (at first 2.57 to 2.73 Å away) move by up to 0.3 Å outwards, and its 3 nearest C (at first 3.05 Å away) move about 0.1 Å outwards. At a charge of 0, one O atom nearby moves 2.1 Å towards the site, and then has 1 C at 1.26 Å, while one other O atom moves 2.0 Å towards the site, and two O have formed a bond of 1.50 Å.", "At a charge of 0, HSE06 leaves a force of 1.4 eV/Å, net of any in the perfect cell, on an atom, so that state might gain up to some tenths of an eV by relaxing. With self-interaction taken out, the study in r²SCAN traps a hole 2.36 eV from the valence-band top, at a charge of −1. Methods can differ by half an eV or more on such a carrier, even on one structure.", "At a charge of +2 at least one starting structure didn't settle, or rearranged the whole cell, and is left out. At a charge of 0 or above, the vacancy's holes can bond the anions around it in many ways. So further starting structures brought those anions together, or moved one towards the empty site. The most promising new structures, if any, were also relaxed in r²SCAN, and count where it finds them clearly lower. A still lower one isn't ruled out.", "The charge −1 is stable by only 0.04 eV, which is within this method's error, so it may not be stable at all. HSE06 often makes so wide a gap too narrow, by a few tenths of an eV or, in the widest, by over 2 eV, so levels may lie further from one edge or both than is given, and one just inside the true gap may be missed."]}, "run_times": {"this_property": ["Our DFT code, r²SCAN single point (20 atoms, 36 k-points): 4 s on 4 vCPUs (AMD EPYC).", "Our DFT code, HSE06 single point with band energies (20 atoms, 24 k-points, bands at 1 k-point): 35 s on 16 vCPUs (Intel Xeon).", "Our DFT code, r²SCAN single point with band energies (20 atoms, 90 k-points, bands at 4 k-points): 10 s on 4 vCPUs (AMD EPYC).", "Our DFT code, r²SCAN DFPT Γ-point phonons, permittivity and Born charges with their ground state (20 atoms, 36 k-points, further k-points of its own for the field's response): 32 s on 16 vCPUs (AMD EPYC).", "pydefect, finite-size charge corrections, 35 runs: 2 to 3 s each on 4 vCPUs, summing to 72 s.", "Its runs, timed or not, include those on the perfect crystal, and the semilocal search for the defect's structures."]}}